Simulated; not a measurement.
{"formula": "KZrSnF7", "space_group": "Pmna", "property": "electronic permittivity and Born charges", "method": {"name": "HSE06 perturbation theory, with the ions held, on the structure from r²SCAN", "program": "dft", "known_error": "In our tests of HSE06 on 19 crystals without moments, the electronic permittivity was typically 2% from the measured one, and at worst 35% too low."}, "notes": ["The indices and the reflectance, at normal incidence, hold well below the gap and above the vibrations, and the polarisability is by Clausius and Mossotti's relation. A single permittivity is a mean over directions, and the single index and the reflectance follow from the mean electronic permittivity. The principal indices are listed lowest first, and the birefringence is their spread.", "Tensors have x along a and y in the plane of a and b, and a Born tensor is that of the atom at its site's listed position, with a row for each direction of the field. An element's sites are numbered in the structure's order.", "The structure's stability wasn't tested in HSE06.", "The values leave out spin–orbit coupling.", "The remaining notes are on the crystal's structure and ground state.", "The gap of a halide in r²SCAN is typically 25 to 35% too narrow, by our tests."], "structure": {"cell": {"a": 8.356, "b": 5.949, "c": 12.428}, "sites": [["K", "4g", 0.25, 0.2875, 0.25], ["Zr", "4h", 0, 0.2493, 0.5851], ["Sn", "4h", 0, 0.2601, 0.9078], ["F", "4e", 0.3559, 0, 0], ["F", "4h", 0, -0.0019, 0.6933], ["F", "4h", 0, 0.3729, 0.4275], ["F", "4h", 0, 0.3828, 0.0836], ["F", "4h", 0, 0.403, 0.7413], ["F", "8i", 0.2343, 0.346, 0.6087]], "relaxed_in": "r²SCAN", "starting_structure": "a measured one from the Crystallography Open Database"}, "values": {"electronic_permittivity": 2.53, "refractive_index": 1.59, "principal_refractive_indices": [1.584, 1.589, 1.6], "birefringence": 0.016, "reflectance_below_the_gap": 0.052, "electronic_polarisability_Å3_per_formula_unit": 12.5, "electronic_permittivity_tensor": [[2.52, 0, 0], [0, 2.51, 0], [0, 0, 2.56]], "born_charges_e": [{"site": "K", "mean": 1.27, "tensor": [[1.25, 0, -0.03], [0, 1.31, 0], [-0.02, 0, 1.25]]}, {"site": "Zr", "mean": 4.88, "tensor": [[4.9, 0, 0], [0, 4.72, -0.2], [0, -0.06, 5.03]]}, {"site": "Sn", "mean": 3.03, "tensor": [[3.31, 0, 0], [0, 2.67, 0.22], [0, 0.07, 3.11]]}, {"site": "F1", "mean": -1.21, "tensor": [[-1.14, 0, 0], [0, -1.46, 0.59], [0, 0.61, -1.04]]}, {"site": "F2", "mean": -1.19, "tensor": [[-0.72, 0, 0], [0, -1.3, 0.38], [0, 0.49, -1.54]]}, {"site": "F3", "mean": -1.25, "tensor": [[-0.72, 0, 0], [0, -1.57, 0.58], [0, 0.55, -1.46]]}, {"site": "F4", "mean": -1.33, "tensor": [[-0.56, 0, 0], [0, -1.97, -0.53], [0, -0.56, -1.46]]}, {"site": "F5", "mean": -1.42, "tensor": [[-0.7, 0, 0], [0, -0.93, 0.12], [0, 0.1, -2.63]]}, {"site": "F6", "mean": -1.39, "tensor": [[-2.81, -0.03, -0.09], [0.03, -0.74, -0.06], [0.07, -0.08, -0.63]]}]}, "ground_state": {"method": "r²SCAN", "program": "dft", "energy_above_hull_meV_per_atom": 0, "magnetic_order": "none"}, "run_times": {"this_property": ["HSE06 single point (40 atoms, 4 k-points): 30 s on 16 vCPUs (Intel Xeon).", "HSE06 DFPT permittivity and Born charges with their ground state (40 atoms, 4 k-points, further k-points of its own for the field's response): 2.0 min on 16 vCPUs (Intel Xeon).", "Together these used 39 vCPU-minutes."]}}